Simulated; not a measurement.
{"film": "amorphous In–Ga oxide (In:Ga = 1:2)", "defect": "two H in an oxygen vacancy", "method": "Plane-wave PAW DFT in VASP 6.6.1, with the potentials In_d, Ga_d_GW, Zn, O and H, at 450 eV, in a periodic amorphous cell of about 72 metal atoms, made self-consistent at the one k-point (¼, ¼, ¼). Each run begins with a rough one in PBEsol, which in a charged cell gives a BRMIX warning, as it starts from neutral atoms. Every run is a single point at a structure that r²SCAN relaxed in our DFT code, in a cell that a learned potential had quenched. A defect's structure is a minimum from a search about one site. It needn't be the lowest there, nor its charge the stable one. The cell has one defect for about 100 O, and a uniform background cancels any charge. Its O are matched to the perfect film's by the least movement, which also names any vacant site, and a distance from the defect is from the nearest of that site and its H. r²SCAN and LAK are meta-GGAs, and HSE06 is a screened hybrid. A shift is a core electron's binding energy, as XPS sees it, less its element's mean in the perfect cell. An initial-state shift has no hole, and is that of the depth of r²SCAN's 1s level, for the metals too. A shift with the hole comes from the cost in total energy of taking an electron from one atom's O 1s, In 3d, Ga 2p or Zn 2p shell and out of the cell, while the valence electrons relax, without spin, and the atoms and the other core electrons are held. That cost less the 1s level's depth is set against its mean over eight O, or two atoms of that metal, drawn at random from the perfect cell, and the difference is added to the initial-state shift. A defect's cell is aligned with the perfect one on the levels of the half of the atoms that lie furthest from the defect. The atoms described are any hydroxyl's O, the nearest metal to any H on metal and, where electrons are trapped, the nearby metal or pair of metals whose spheres gain most s electrons in r²SCAN. Beside an H, those must also match the metals that hold the electrons in our DFT code. If that leaves no O or no metal, the most changed one is added, which is that within 4 Å whose 1s level the defect moves most, up or down. In, Ga and Zn count as bonded to O within 2.65, 2.35 and 2.5 Å, and to H within 2.45, 2.2 and 2.25, and H to O within 1.3.", "film's_making": "The film is modelled by 8 cubic, periodic and stoichiometric cells of 180 atoms, with no surface and no hydrogen of their own. A learned potential cooled each from a melt, at 10 K/ps from 1,900 to 700 K, at no pressure. r²SCAN relaxed the cells to zero pressure, though a cube keeps a shear stress of about 1 GPa, and aged them: it put a vacancy (neutral, and +2) or a proton at each O, or a hydride beside each metal atom, relaxed, undid that and relaxed again, and kept any form that was over 0.04 eV lower with no O–O or metal–metal bond. A wider search can still find lower ones. A sputtered or ALD film isn't made so, and its structure may differ.", "known_errors": "An initial-state shift can have the wrong sign beside a defect: in our first 450 or so defects, r²SCAN's hole added 0.4 to 1.0 eV at a hydroxyl, and took 0.3 to 1.0 eV from a metal with trapped electrons, 0.2 ± 0.1 from a hydride's metal and 0.1 ± 0.2 from an O beside a vacancy. Beside a charged defect that was alone, with no free carriers, the shifts would be roughly 0.2 eV higher for each positive charge and lower for each negative one, which can be 100% of them, and that isn't added. The few drawn atoms leave the zero of the shifts with a hole unsure by about 0.04 eV, or 8% of a shift of 0.5 eV. In five defects' cells, a cutoff of 600 eV or four k-points moved r²SCAN's shifts by at most 0.01 eV, or 2% of their mean size. Between gases, such shifts were within about 5% of those of PySCF with all electrons, though each metal had only two or three gases. No larger cell was tried, and no second code has repeated a film.", "lab_check": "Against hydroxyls' measured O 1s shifts in eight crystalline hydroxides and oxyhydroxides, r²SCAN's were 14% (0.16 eV) off on average, mostly too small, which passes our bar of 25%. LAK's and HSE06's were 12% off. In amorphous InGaZnO₄, ZnGa₂O₄ and ZnAl₂O₄, seven separations of O 1s from a metal's line, less the same in that metal's own oxide, were 92% (0.23 eV) off in r²SCAN, which misses that bar, though the sources themselves scatter by 0.1 to 0.3 eV. The shifts of metal–metal bonds in GaSe and InSe had the right sign and were 33% too small, but are too few for a test. No shift at a vacancy or a hydride was checked.", "series": "XPS shifts: pairs of H in oxygen vacancies in amorphous In–Ga oxide (In:Ga = 1:2)", "cell": {"name": "cell 5, site 73", "atoms_with_no_defect": "In24 Ga48 O108", "side_Å": 13.04, "film's_density_g/cm³": 5.82}, "charge": "+2", "hydrogen_is": "one H on metal and a hydroxyl", "metals_about_the_vacant_site_in_the_perfect_film": "In2Ga", "atoms_within_4_Å_of_the_defect_or_described_below,_by_their_numbers_in_this_cell,_xyz_in_Å": "the vacant site: 0.10 -1.08 0.46; H 179: 0.00 0.00 0.00; H 180: -2.05 -2.33 0.35; O 137: -2.06 -2.71 1.26; Ga 40: -0.34 -0.70 -1.31; O 96: 0.95 -1.29 1.72; O 113: -1.68 -2.09 -1.21; In 1: -0.98 -0.66 2.42; Ga 61: -2.82 -4.44 1.01; O 95: -1.25 1.28 1.56; In 4: 1.30 -3.14 0.85; O 116: -3.11 0.03 0.02; O 129: 2.08 1.00 -1.35; Ga 31: -2.16 1.62 -0.09; Ga 50: -3.20 -0.90 -1.65; O 103: -1.73 0.38 -2.08; O 98: 0.93 -1.63 -2.21; Ga 42: -0.87 -3.54 -2.02; Ga 29: 0.82 2.39 -1.45; O 110: -4.26 -4.22 -0.14; In 6: 2.68 1.08 0.69; O 154: -0.89 2.76 -0.82; Ga 71: -3.49 -2.42 3.00; O 142: -4.84 -1.90 1.73; O 146: 1.49 2.85 0.56; O 109: -3.00 -0.51 2.91; O 118: -4.89 -1.60 -1.17; O 119: 0.64 -4.03 -0.98; Ga 32: -5.35 -2.76 0.17; O 155: 3.05 -2.64 -0.10; Ga 43: -4.48 -0.07 1.30; Ga 48: 1.84 -0.82 3.43; O 83: -3.50 -4.43 2.74; In 2: -0.05 2.89 1.98; O 157: 0.22 -4.43 2.02; O 87: -2.03 -4.95 -2.06; O 75: -1.66 -2.68 3.92; O 156: -1.95 -5.97 0.68; O 166: 2.27 0.95 2.75; O 139: 0.21 -0.28 4.11", "about_this_form": ["The film doesn't go back once this defect is undone, so its changes include a lasting rearrangement."], "atoms": [{"line": "O 1s of atom 137", "is": "a hydroxyl's O", "neighbours_(and_how_many_O_each_metal_has)": "Ga at 1.91 Å (4 O), Ga at 2.27 Å (6 O), In at 2.59 Å (6 O); H at 0.994 Å", "from_the_defect_Å": 0.99, "in_the_perfect_film": "Ga at 1.86 Å (4 O), Ga at 1.87 Å (4 O), In at 2.29 Å (5 O)", "moved_from_there_Å": 0.68, "initial-state_shift_in_r²SCAN_eV": 0.58, "of_which_the_change_from_the_perfect_film_eV": 0.65, "shift_with_the_hole_eV": {"r²SCAN": 1.1, "LAK": 1.23, "HSE06": 1.09}}, {"line": "Ga 2p of atom 40", "is": "the nearest metal to an H on metal", "neighbours": "O at 1.80, 1.92 and 1.93 Å; H at 1.53 Å; nearest metal Ga at 2.89 Å", "from_the_defect_Å": 1.53, "in_the_perfect_film": "O at 1.79, 1.83, 1.90 and 1.92 Å; nearest metal Ga at 2.88 Å", "moved_from_there_Å": 0.27, "initial-state_shift_in_r²SCAN_eV": 0.12, "of_which_the_change_from_the_perfect_film_eV": -0.08, "shift_with_the_hole_eV": {"r²SCAN": -0.03, "LAK": -0.04, "HSE06": -0.06}}], "other_atoms_within_4_Å": {"columns": "the atom (and its neighbours), its distance from the defect in Å, its initial-state shift in r²SCAN, and the change in that from the perfect film, in eV", "rows": ["O 96 (In2Ga, was InGa2) 1.54 0.26 0.93", "O 113 (Ga3) 1.62 0.41 0.16", "In 1 (6 O, was 5 O) 2.28 0.43 0.43", "Ga 61 (4 O) 2.35 0.14 0.24", "O 95 (In2Ga) 2.37 -0.02 0.12", "In 4 (4 O, was 5 O) 2.41 0.72 0.73", "O 116 (Ga3) 2.60 -0.17 -0.28", "O 129 (InGa2) 2.67 0.28 -0.06", "Ga 31 (4 O, was 5 O) 2.70 0.21 0.11", "Ga 50 (5 O) 2.72 0.05 -0.31", "O 103 (Ga3, was Ga4) 2.73 0.14 -0.62", "O 98 (In2Ga) 2.84 -0.45 0.08", "Ga 42 (4 O) 2.91 0.09 -0.02", "Ga 29 (5 O) 2.91 0.20 -0.04", "O 110 (InGa2) 2.96 0.35 0.15", "In 6 (5 O) 2.97 0.10 -0.05", "O 154 (Ga3) 3.01 -0.21 -0.05", "Ga 71 (6 O, was 4 O) 3.02 0.34 0.06", "O 142 (Ga3) 3.14 0.23 -0.14", "O 146 (In3Ga) 3.26 0.22 0.00", "O 109 (InGa3, was InGa2) 3.28 0.04 0.09", "O 118 (Ga3) 3.31 -0.28 -0.05", "O 119 (In2Ga2, was InGa2) 3.33 0.72 0.28", "Ga 32 (4 O) 3.33 0.06 0.07", "O 155 (In2Ga) 3.38 0.48 0.81", "Ga 43 (5 O, was 4 O) 3.45 -0.15 -0.19", "Ga 48 (5 O) 3.46 -0.08 0.30", "O 83 (Ga3, was InGa2) 3.50 0.37 0.39", "In 2 (5 O) 3.50 0.16 0.03", "O 157 (In2Ga) 3.51 0.43 0.16", "O 87 (InGa2) 3.56 -0.42 -0.35", "O 75 (InGa3, was Ga3) 3.61 0.19 0.18", "O 156 (In2Ga) 3.66 -0.03 0.10", "O 166 (InGa2) 3.69 -0.08 0.12", "O 139 (In2Ga) 3.74 -0.55 -0.41"]}, "initial-state_shifts_in_r²SCAN_of_the_cell's_106_O_other_than_a_hydroxyl's": {"mean_change_from_the_perfect_film_of_the_22_within_4_Å_eV": 0.07, "greatest_eV": {"here": 1.19, "at_the_same_sites_in_the_perfect_film": 0.82}, "number_over_+0.8_eV": {"here": 1, "at_the_same_sites_in_the_perfect_film": 2}}, "rough_addition_to_the_shifts_beside_the_defect_if_it_were_alone,_with_no_background_or_free_carriers,_as_a_point_charge_in_the_film's_calculated_static_permittivity_eV": 0.41, "mean_seconds_for_one_hole_on_16_vCPUs,_with_the_last_two_starting_from_r²SCAN's_orbitals": {"the start in PBEsol": 324, "r²SCAN": 456, "LAK": 610, "HSE06": 3002}, "run_times": ["r²SCAN ground state, with core levels and field gradients, in VASP, 2 runs (180 to 181 atoms): 662 to 721 s each on 16 vCPUs (Intel Xeon).", "single points with a core hole in r²SCAN, then LAK, then HSE06, in VASP, 2 runs (181 atoms): 3,651 to 5,134 s each on 16 vCPUs (Intel Xeon).", "LAK ground state, with core levels and field gradients, in VASP (181 atoms): 869 s on 16 vCPUs (AMD EPYC).", "HSE06 ground state, with core levels and field gradients, in VASP (181 atoms): 3,047 s on 16 vCPUs (Intel Xeon)."]}